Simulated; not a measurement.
{"material": "amorphous SiO₂/largely crystalline HfO₂ with an oxide layer of 50% Be and 50% Zr", "family": "dipole layers between amorphous silica and largely crystalline hafnia", "design": {"dopant": "Zr", "codopant": "Be", "share": 50}, "added_cations_1e14_per_cm2": {"Be": 3.63, "Zr": 3.63}, "method": "Learned potentials made this structure. NEP89 quenched the two films, and PET-MAD relaxed them, and then, with every mass set to 25 u, melted the middle of the stack at 5000 K, held it at 3200 K for 4.5 ps, cooled it to 1400 K in 9 ps and then to 100 K, and relaxed it. r²SCAN at 500 eV (PAW, Γ point, dipole correction) then relaxed it for up to 12 steps, towards 0.12 eV/Å. Atoms tagged 0 stayed where the potentials put them, and those tagged 2 moved as one body. The undoped stacks' and crystalline oxides' values were calculated beforehand in the DFT code, with the same PAW files. A threshold shift is the vacuum step of a blank, which is the same stack with a layer of HfO₂, less this stack's.", "check_against_measurements": "This method missed its check: for six elements, differences between mean shifts were 0.32 V off, where 0.25 was allowed and predicting no change gives 0.44. That supports a large change's direction, and not its size. The other quantities are unchecked. No measured shift was compared for Be. No measured shift was compared for Zr.", "limits": "There is no silicon channel, gate metal or fixed charge, and the layer was put at the interface by hand. The potentials have no explicit long-range electrostatics. PET-MAD's energies favour large dipoles more than r²SCAN's do, so it probably exaggerates differences between layers. The slab's free faces can set its gap. The melt's height is fixed by an assumed volume for each oxide, which the added thickness mostly repeats.", "note": "This is one small glass. Its step scatters from glass to glass by 0.6 to 1.2 V, depending on the layer, so only the mean of many is a prediction. A state's shares are as the DFT code divides it among the atoms, and another division would give other shares.", "zero_of_the_shifts": "The blank only adds HfO₂ to HfO₂, which should shift nothing, yet its vacuum step lies 0.26 ± 0.05 V from that of the stack with no layer, for an unknown cause. So the zero of these shifts is unsure by about that much, and those from the blank were mostly more negative than the measured ones.", "threshold_shift_of_all_cells_V": {"mean": 0.034, "standard_error": 0.067, "cells": 128, "mean_from_the_stack_with_no_layer": 0.299}, "r2SCAN": {"vacuum_step_hafnia_less_silica_eV": -1.478, "slab_gap_eV": 4.057, "highest_filled_state_shares": {"Si": 0.0, "O": 0.94, "Hf": 0.04, "Zr": 0.01, "Be": 0.0}, "lowest_empty_state_shares": {"Si": 0.0, "O": 0.38, "Hf": 0.44, "Zr": 0.17, "Be": 0.0}, "threshold_shift_V": -0.149, "largest_force_left_eV_per_angstrom": 0.118, "dopants": {"Be": {"effective_coordination_number": 3.4, "oxygen_bond_angstrom": 1.594, "share_of_its_oxygens_on_Si": 0.56, "share_of_its_oxygens_on_Hf": 0.44}, "Zr": {"effective_coordination_number": 5.49, "oxygen_bond_angstrom": 2.098, "share_of_its_oxygens_on_Si": 0.21, "share_of_its_oxygens_on_Hf": 0.74}}, "Si_O_Si_bridges": 44, "oxygens_on_one_Si": 8, "O_O_bonds": 0}, "structure_from_the_learned_potentials": {"cell_angstrom": [10.5, 10.5, 28.0], "elements": "Si Si O O Si O O Si O Si Si Si O O O O Si Si O O O O Si O O O O O Si O Si O O O O O Si O Si O Si O O O O O O O O O Si O Si Si Si Si O Si O O O O O Si Si O O O O O O Si O O O O O O Hf O O O O O Hf O O Hf O Hf O O Hf O O O Hf Hf O Hf Hf O O Hf O O O O Hf Hf O Hf Hf Hf O O O O Hf O O O O O O O Hf O Hf Hf O O Hf O O O O Hf Hf Hf O Hf O O O Zr O Be O O Be O Zr O O O O Be O O Be Zr O Zr", "tags": "10011110111001011101001010100101101010011100011111101000111000010011101011221221211222222111112112122221121222212121111222111111212221212121112211111111111111111111", "positions_angstrom": [[8.279, 4.777, 12.04], [10.06, 7.42, 6.175], [2.42, 7.739, 7.314], [3.876, 7.879, 9.53], [10.274, 1.964, 13.234], [0.593, 3.369, 9.398], [5.73, 5.881, 9.229], [6.4, 3.985, 6.722], [5.013, 10.216, 10.133], [3.533, 4.628, 11.332], [7.293, 1.191, 12.381], [7.18, 6.887, 5.869], [9.618, 8.591, 7.227], [3.99, 3.76, 12.615], [2.889, 2.609, 8.238], [0.496, 9.553, 9.646], [0.623, 3.65, 11.005], [7.196, 5.134, 9.324], [6.654, 5.325, 5.779], [9.793, 4.43, 11.539], [2.307, 5.9, 5.518], [6.117, 7.909, 5.138], [5.023, 6.962, 10.25], [0.992, 3.598, 6.712], [4.073, 4.008, 9.928], [8.722, 7.001, 5.309], [9.092, 8.453, 11.034], [6.251, 1.048, 8.286], [8.091, 9.01, 7.592], [8.055, 2.055, 15.827], [3.432, 8.661, 8.164], [2.452, 0.613, 10.413], [4.32, 0.966, 12.323], [0.709, 1.144, 8.159], [7.312, 4.298, 10.769], [4.889, 4.062, 7.291], [7.924, 7.341, 10.892], [2.571, 5.163, 7.992], [4.986, 8.916, 5.763], [1.282, 7.56, 11.272], [1.569, 0.134, 9.115], [0.755, 9.559, 12.367], [0.806, 8.001, 5.271], [0.138, 6.085, 6.936], [6.625, 2.439, 6.14], [0.017, 0.843, 14.344], [7.167, 1.053, 10.763], [6.326, 7.774, 10.864], [0.693, 2.273, 11.908], [8.236, 6.381, 9.588], [1.986, 8.427, 12.533], [2.778, 10.134, 8.156], [0.175, 8.768, 11.035], [1.266, 2.675, 8.047], [3.678, 4.028, 8.358], [6.469, 0.862, 6.661], [4.198, 6.127, 11.391], [3.77, 0.033, 11.151], [8.776, 1.763, 12.652], [7.447, 4.266, 7.921], [7.717, 10.283, 6.605], [4.834, 8.659, 7.37], [3.55, 8.438, 5.077], [6.501, 0.158, 9.604], [1.484, 5.181, 6.766], [7.299, 7.582, 7.355], [1.906, 4.592, 11.329], [7.562, 9.501, 9.071], [8.483, 10.135, 16.709], [5.354, 0.035, 5.736], [2.162, 7.594, 13.871], [2.321, 7.546, 5.699], [4.997, 5.04, 18.279], [10.348, 0.167, 18.292], [3.7, 4.396, 22.872], [6.145, 7.89, 22.92], [6.586, 9.581, 18.228], [6.465, 6.138, 21.108], [7.582, 0.89, 21.388], [7.813, 7.7, 19.345], [3.744, 6.135, 20.912], [8.11, 4.349, 13.649], [2.529, 8.05, 19.268], [8.999, 9.638, 20.911], [7.582, 4.389, 21.394], [8.953, 7.89, 22.869], [3.699, 0.891, 22.863], [2.334, 7.887, 21.39], [6.14, 0.886, 22.913], [1.623, 6.765, 15.643], [5.324, 7.979, 14.208], [0.091, 4.063, 19.366], [8.715, 9.496, 18.674], [1.125, 8.518, 16.397], [8.947, 0.892, 22.864], [3.528, 6.757, 16.562], [5.211, 6.586, 15.514], [10.247, 6.138, 22.497], [8.088, 6.381, 12.189], [2.334, 4.389, 21.394], [4.998, 9.636, 22.491], [6.464, 2.64, 21.106], [1.219, 9.639, 21.11], [4.727, 9.477, 18.967], [1.528, 0.952, 16.708], [6.144, 4.385, 22.923], [10.211, 2.69, 17.308], [8.992, 2.643, 20.912], [4.996, 6.136, 22.499], [2.33, 0.89, 21.392], [3.743, 2.646, 20.913], [10.288, 6.136, 18.932], [7.585, 7.888, 21.393], [1.502, 2.555, 18.409], [1.214, 6.137, 21.102], [2.174, 0.93, 19.329], [0.055, 5.583, 14.95], [8.808, 5.349, 17.961], [8.883, 3.24, 18.76], [8.951, 4.396, 22.869], [3.746, 9.636, 20.907], [1.213, 2.638, 21.102], [5.946, 2.832, 17.008], [6.308, 2.349, 13.066], [6.776, 6.579, 16.613], [2.725, 4.234, 19.28], [9.94, 0.968, 16.239], [8.02, 1.236, 18.997], [10.246, 9.637, 22.499], [3.346, 6.22, 18.591], [0.895, 7.886, 22.919], [0.89, 0.89, 22.921], [4.996, 2.638, 22.498], [3.234, 2.707, 17.37], [0.894, 4.386, 22.92], [5.187, 1.088, 18.778], [3.703, 7.889, 22.862], [1.476, 9.498, 18.052], [10.244, 2.639, 22.496], [6.773, 6.154, 18.514], [7.192, 4.23, 19.36], [3.478, 0.968, 16.035], [6.47, 9.637, 21.1], [8.993, 6.14, 20.911], [6.841, 10.322, 13.068], [6.768, 0.865, 17.22], [3.191, 10.339, 14.53], [3.807, 4.049, 14.289], [5.288, 4.797, 14.718], [3.427, 9.146, 12.031], [1.071, 4.414, 14.549], [5.516, 0.326, 15.668], [5.027, 9.855, 13.87], [1.377, 6.015, 17.719], [3.527, 9.857, 17.454], [4.314, 2.497, 14.667], [10.484, 3.362, 14.126], [4.629, 2.34, 12.996], [5.078, 7.478, 18.855], [10.317, 8.166, 18.752], [9.5, 4.584, 14.372], [4.657, 3.06, 18.736], [2.497, 4.755, 14.796], [6.447, 3.12, 14.991]]}, "structure_after_r2SCAN": {"cell_angstrom": [10.5, 10.5, 28.0], "elements": "Si Si O O Si O O Si O Si Si Si O O O O Si Si O O O O Si O O O O O Si O Si O O O O O Si O Si O Si O O O O O O O O O Si O Si Si Si Si O Si O O O O O Si Si O O O O O O Si O O O O O O Hf O O O O O Hf O O Hf O Hf O O Hf O O O Hf Hf O Hf Hf O O Hf O O O O Hf Hf O Hf Hf Hf O O O O Hf O O O O O O O Hf O Hf Hf O O Hf O O O O Hf Hf Hf O Hf O O O Zr O Be O O Be O Zr O O O O Be O O Be Zr O Zr", "tags": "10011110111001011101001010100101101010011100011111101000111000010011101011221221211222222111112112122221121222212121111222111111212221212121112211111111111111111111", "positions_angstrom": [[8.341, 4.795, 11.996], [10.06, 7.42, 6.175], [2.42, 7.739, 7.314], [3.894, 7.869, 9.513], [10.396, 1.989, 13.11], [0.6, 3.429, 9.354], [5.763, 5.889, 9.218], [6.4, 3.985, 6.722], [5.06, 10.206, 10.099], [3.584, 4.654, 11.295], [7.417, 1.23, 12.278], [7.18, 6.887, 5.869], [9.618, 8.591, 7.227], [4.062, 3.758, 12.538], [2.889, 2.609, 8.238], [0.501, 9.567, 9.626], [0.682, 3.722, 10.948], [7.221, 5.138, 9.314], [6.654, 5.325, 5.779], [9.862, 4.498, 11.5], [2.307, 5.9, 5.518], [6.117, 7.909, 5.138], [5.058, 6.978, 10.228], [0.992, 3.598, 6.712], [4.12, 4.012, 9.905], [8.722, 7.001, 5.309], [9.134, 8.431, 11.015], [6.251, 1.048, 8.286], [8.091, 9.01, 7.592], [8.236, 2.102, 15.669], [3.432, 8.661, 8.164], [2.478, 0.641, 10.385], [4.416, 0.991, 12.233], [0.709, 1.144, 8.159], [7.368, 4.291, 10.746], [4.889, 4.062, 7.291], [7.948, 7.347, 10.867], [2.571, 5.163, 7.992], [4.986, 8.916, 5.763], [1.347, 7.546, 11.15], [1.576, 0.144, 9.111], [0.817, 9.504, 12.318], [0.806, 8.001, 5.271], [0.138, 6.085, 6.936], [6.625, 2.439, 6.14], [0.172, 0.834, 14.162], [7.251, 1.093, 10.673], [6.358, 7.794, 10.835], [0.794, 2.319, 11.788], [8.265, 6.381, 9.57], [2.073, 8.402, 12.408], [2.778, 10.134, 8.156], [0.215, 8.737, 10.991], [1.266, 2.675, 8.047], [3.678, 4.028, 8.358], [6.469, 0.862, 6.661], [4.252, 6.143, 11.38], [3.81, 0.06, 11.09], [8.893, 1.82, 12.533], [7.447, 4.266, 7.921], [7.717, 10.283, 6.605], [4.834, 8.659, 7.37], [3.55, 8.438, 5.077], [6.538, 0.159, 9.583], [1.484, 5.181, 6.766], [7.299, 7.582, 7.355], [1.962, 4.657, 11.277], [7.589, 9.494, 9.071], [8.658, 10.171, 16.507], [5.354, 0.035, 5.736], [2.306, 7.546, 13.716], [2.321, 7.546, 5.699], [5.173, 5.092, 18.048], [10.52, 0.205, 18.083], [3.884, 4.454, 22.642], [6.33, 7.948, 22.69], [6.77, 9.615, 18.016], [6.65, 6.196, 20.877], [7.766, 0.948, 21.157], [8.006, 7.731, 19.116], [3.929, 6.193, 20.681], [8.218, 4.349, 13.605], [2.712, 8.094, 19.056], [9.183, 9.696, 20.68], [7.767, 4.447, 21.163], [9.137, 7.948, 22.638], [3.883, 0.949, 22.632], [2.518, 7.945, 21.159], [6.325, 0.944, 22.682], [1.751, 6.797, 15.498], [5.449, 7.993, 13.992], [0.242, 4.13, 19.166], [8.895, 9.537, 18.46], [1.271, 8.57, 16.207], [9.131, 0.95, 22.634], [3.68, 6.824, 16.365], [5.354, 6.622, 15.315], [10.431, 6.196, 22.266], [8.096, 6.386, 12.164], [2.518, 4.447, 21.164], [5.183, 9.694, 22.261], [6.648, 2.698, 20.875], [1.403, 9.697, 20.879], [4.919, 9.519, 18.76], [1.696, 1.017, 16.518], [6.329, 4.443, 22.693], [10.394, 2.733, 17.117], [9.177, 2.701, 20.681], [5.18, 6.194, 22.269], [2.515, 0.948, 21.162], [3.928, 2.704, 20.683], [10.426, 6.188, 18.74], [7.77, 7.946, 21.163], [1.682, 2.623, 18.205], [1.399, 6.195, 20.872], [2.346, 0.992, 19.105], [0.176, 5.598, 14.83], [8.979, 5.398, 17.726], [9.052, 3.29, 18.535], [9.135, 4.454, 22.639], [3.931, 9.694, 20.677], [1.398, 2.696, 20.872], [6.157, 2.896, 16.848], [6.421, 2.382, 12.929], [6.931, 6.651, 16.389], [2.894, 4.29, 19.059], [10.111, 1.001, 16.054], [8.196, 1.279, 18.805], [10.43, 9.695, 22.268], [3.519, 6.269, 18.375], [1.08, 7.944, 22.689], [1.074, 0.948, 22.691], [5.18, 2.696, 22.268], [3.427, 2.755, 17.18], [1.078, 4.444, 22.689], [5.357, 1.128, 18.558], [3.887, 7.947, 22.631], [1.642, 9.535, 17.864], [10.429, 2.697, 22.266], [6.942, 6.207, 18.281], [7.37, 4.288, 19.14], [3.645, 0.992, 15.898], [6.654, 9.695, 20.869], [9.177, 6.198, 20.681], [7.008, 10.348, 12.957], [6.953, 0.901, 17.029], [3.353, 10.352, 14.404], [3.932, 4.052, 14.197], [5.407, 4.817, 14.571], [3.482, 9.161, 11.927], [1.194, 4.426, 14.466], [5.691, 0.365, 15.506], [5.176, 9.883, 13.73], [1.537, 6.06, 17.542], [3.692, 9.878, 17.269], [4.472, 2.514, 14.55], [10.614, 3.364, 14.031], [4.746, 2.36, 12.9], [5.262, 7.523, 18.642], [10.503, 8.213, 18.557], [9.636, 4.587, 14.279], [4.844, 3.114, 18.535], [2.623, 4.742, 14.706], [6.607, 3.174, 14.842]]}, "run_times": ["melt and quench of 2 cells with the learned potential PET-MAD, 64 runs (164 atoms): 2,131 to 5,766 s each on 4 vCPUs (AMD EPYC, Intel Xeon).", "r²SCAN relaxation, 128 runs (164 atoms): 101 to 643 s each on 16 vCPUs (AMD EPYC, Intel Xeon).", "HSE06 single point, 4 runs (164 atoms): 531 to 794 s each on 16 vCPUs (AMD EPYC, Intel Xeon)."]}